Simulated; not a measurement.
{"film": "amorphous Ga–Zn oxide (Ga:Zn = 5:1)", "defect": "one added H", "method": "Plane-wave PAW DFT in VASP 6.6.1, with the potentials In_d, Ga_d_GW, Zn, O and H, at 450 eV, in a periodic amorphous cell of about 72 metal atoms, made self-consistent at the one k-point (¼, ¼, ¼). Each run begins with a rough one in PBEsol, which in a charged cell gives a BRMIX warning, as it starts from neutral atoms. Every run is a single point at a structure that r²SCAN relaxed in our DFT code, in a cell that a learned potential had quenched. A defect's structure is a minimum from a search about one site. It needn't be the lowest there, nor its charge the stable one. The cell has one defect for about 100 O, and a uniform background cancels any charge. Its O are matched to the perfect film's by the least movement, which also names any vacant site, and a distance from the defect is from the nearest of that site and its H. r²SCAN and LAK are meta-GGAs, and HSE06 is a screened hybrid. A shift is a core electron's binding energy, as XPS sees it, less its element's mean in the perfect cell. An initial-state shift has no hole, and is that of the depth of r²SCAN's 1s level, for the metals too. A shift with the hole comes from the cost in total energy of taking an electron from one atom's O 1s, In 3d, Ga 2p or Zn 2p shell and out of the cell, while the valence electrons relax, without spin, and the atoms and the other core electrons are held. That cost less the 1s level's depth is set against its mean over eight O, or two atoms of that metal, drawn at random from the perfect cell, and the difference is added to the initial-state shift. A defect's cell is aligned with the perfect one on the levels of the half of the atoms that lie furthest from the defect. The atoms described are any hydroxyl's O, the nearest metal to any H on metal and, where electrons are trapped, the nearby metal or pair of metals whose spheres gain most s electrons in r²SCAN. Beside an H, those must also match the metals that hold the electrons in our DFT code. If that leaves no O or no metal, the most changed one is added, which is that within 4 Å whose 1s level the defect moves most, up or down. In, Ga and Zn count as bonded to O within 2.65, 2.35 and 2.5 Å, and to H within 2.45, 2.2 and 2.25, and H to O within 1.3.", "film's_making": "The film is modelled by 8 cubic, periodic and stoichiometric cells of 174 atoms, with no surface and no hydrogen of their own. A learned potential cooled each from a melt, at 10 K/ps from 1,900 to 700 K, at no pressure. r²SCAN relaxed the cells to zero pressure, though a cube keeps a shear stress of about 1 GPa, and aged them: it put a vacancy (neutral, and +2) or a proton at each O, or a hydride beside each metal atom, relaxed, undid that and relaxed again, and kept any form that was over 0.04 eV lower with no O–O or metal–metal bond. A wider search can still find lower ones. A sputtered or ALD film isn't made so, and its structure may differ.", "known_errors": "An initial-state shift can have the wrong sign beside a defect: in our first 450 or so defects, r²SCAN's hole added 0.4 to 1.0 eV at a hydroxyl, and took 0.3 to 1.0 eV from a metal with trapped electrons, 0.2 ± 0.1 from a hydride's metal and 0.1 ± 0.2 from an O beside a vacancy. Beside a charged defect that was alone, with no free carriers, the shifts would be roughly 0.2 eV higher for each positive charge and lower for each negative one, which can be 100% of them, and that isn't added. The few drawn atoms leave the zero of the shifts with a hole unsure by about 0.04 eV, or 8% of a shift of 0.5 eV. In five defects' cells, a cutoff of 600 eV or four k-points moved r²SCAN's shifts by at most 0.01 eV, or 2% of their mean size. Between gases, such shifts were within about 5% of those of PySCF with all electrons, though each metal had only two or three gases. No larger cell was tried, and no second code has repeated a film.", "lab_check": "Against hydroxyls' measured O 1s shifts in eight crystalline hydroxides and oxyhydroxides, r²SCAN's were 14% (0.16 eV) off on average, mostly too small, which passes our bar of 25%. LAK's and HSE06's were 12% off. In amorphous InGaZnO₄, ZnGa₂O₄ and ZnAl₂O₄, seven separations of O 1s from a metal's line, less the same in that metal's own oxide, were 92% (0.23 eV) off in r²SCAN, which misses that bar, though the sources themselves scatter by 0.1 to 0.3 eV. The shifts of metal–metal bonds in GaSe and InSe had the right sign and were 33% too small, but are too few for a test. No shift at a vacancy or a hydride was checked.", "series": "XPS shifts: added H atoms in amorphous Ga–Zn oxide (Ga:Zn = 5:1)", "cell": {"name": "cell 5, site 72", "atoms_with_no_defect": "Ga60 Zn12 O102", "side_Å": 12.83, "film's_density_g/cm³": 5.2}, "charge": "−1", "hydrogen_is": "a hydroxyl", "atoms_within_4_Å_of_the_defect_or_described_below,_by_their_numbers_in_this_cell,_xyz_in_Å": "H 174: 0.00 0.00 0.00; O 77: -0.47 -0.83 -0.13; O 150: 0.99 1.66 -0.19; Ga 17: -1.95 -0.60 -1.40; Zn 70: 2.36 0.22 -0.86; O 141: 2.16 -1.32 0.20; Ga 26: 0.69 -2.48 0.17; Ga 39: 0.03 2.44 1.19; Ga 25: -1.86 1.80 -1.27; O 72: -1.70 2.54 0.55; O 136: 0.75 1.55 2.60; O 157: 1.80 -0.49 -2.62; O 120: -0.37 -2.91 1.64; O 79: -0.02 -3.04 -1.47; Ga 30: 1.15 2.82 -1.59; O 90: -1.15 -1.12 -3.12; O 127: -1.11 -0.59 3.34; O 160: -2.66 -2.28 -0.75; Ga 2: 0.62 -1.92 -2.99; O 110: -0.55 2.89 -2.22; Zn 61: -2.24 -2.76 1.20; Ga 38: 3.12 -1.41 1.73", "about_this_form": ["Its H is bonded as at charge +1, and metals nearby trap the two further electrons. Except in Ga-rich films with no In, such forms nearly always lie over their site's form at +1 in HSE06, even with the Fermi level at the conduction edge."], "atoms": [{"line": "O 1s of atom 77", "is": "a hydroxyl's O", "neighbours_(and_how_many_O_each_metal_has)": "Ga at 1.96 Å (4 O), Ga at 2.04 Å (5 O); H at 0.966 Å", "from_the_defect_Å": 0.97, "in_the_perfect_film": "Ga at 1.75 Å (4 O), Ga at 1.78 Å (4 O)", "moved_from_there_Å": 1.62, "initial-state_shift_in_r²SCAN_eV": -0.46, "of_which_the_change_from_the_perfect_film_eV": 0.52, "shift_with_the_hole_eV": {"r²SCAN": 0.02, "LAK": 0.12, "HSE06": -0.03}}, {"line": "Ga 2p of atom 25", "is": "a metal with a share of the trapped electrons", "neighbours": "O at 1.88, 1.95 and 1.97 Å; nearest metal Ga at 2.41 Å", "from_the_defect_Å": 2.88, "in_the_perfect_film": "O at 1.78, 1.85, 1.90 and 1.90 Å; nearest metal Ga at 2.93 Å", "moved_from_there_Å": 0.33, "s_electrons_gained_in_r²SCAN": 0.14, "initial-state_shift_in_r²SCAN_eV": -0.05, "of_which_the_change_from_the_perfect_film_eV": 0.14, "shift_with_the_hole_eV": {"r²SCAN": -0.4, "LAK": -0.44, "HSE06": -0.44}}], "other_atoms_within_4_Å": {"columns": "the atom (and its neighbours), its distance from the defect in Å, its initial-state shift in r²SCAN, and the change in that from the perfect film, in eV", "rows": ["O 150 (Ga2Zn) 1.94 0.11 0.17", "Ga 17 (4 O) 2.47 -0.21 0.09", "Zn 70 (4 O) 2.52 0.04 0.07", "O 141 (Ga2Zn) 2.54 -0.33 -0.29", "Ga 26 (5 O, was 4 O) 2.58 -0.53 -0.26", "Ga 39 (4 O) 2.72 0.23 0.18", "O 72 (Ga3) 3.10 0.50 0.13", "O 136 (Ga2Zn) 3.12 0.26 -0.04", "O 157 (Ga2Zn) 3.22 0.01 -0.06", "O 120 (Ga2Zn) 3.36 -0.43 -0.09", "O 79 (Ga3) 3.38 -0.46 -0.55", "Ga 30 (4 O) 3.43 0.15 0.11", "O 90 (Ga3) 3.51 0.03 -0.17", "O 127 (Ga3) 3.57 0.32 -0.06", "O 160 (Ga3Zn, was Ga2Zn) 3.58 -0.15 -0.15", "Ga 2 (5 O) 3.61 0.09 -0.07", "O 110 (Ga3) 3.69 0.24 -0.08", "Zn 61 (4 O) 3.75 0.20 0.04", "Ga 38 (4 O) 3.83 -0.29 -0.14"]}, "initial-state_shifts_in_r²SCAN_of_the_cell's_101_O_other_than_a_hydroxyl's": {"mean_change_from_the_perfect_film_of_the_11_within_4_Å_eV": -0.11, "greatest_eV": {"here": 0.88, "at_the_same_sites_in_the_perfect_film": 0.77}, "number_over_+0.8_eV": {"here": 1, "at_the_same_sites_in_the_perfect_film": 0}}, "rough_addition_to_the_shifts_beside_the_defect_if_it_were_alone,_with_no_background_or_free_carriers,_as_a_point_charge_in_the_film's_calculated_static_permittivity_eV": -0.24, "mean_seconds_for_one_hole_on_16_vCPUs,_with_the_last_two_starting_from_r²SCAN's_orbitals": {"the start in PBEsol": 337, "r²SCAN": 394, "LAK": 396, "HSE06": 3514}, "run_times": ["r²SCAN ground state, with core levels and field gradients, in VASP, 2 runs (174 to 175 atoms): 496 to 698 s each on 16 vCPUs (AMD EPYC, Intel Xeon).", "single points with a core hole in r²SCAN, then LAK, then HSE06, in VASP, 2 runs (175 atoms): 3,785 to 5,501 s each on 16 vCPUs (AMD EPYC, Intel Xeon).", "LAK ground state, with core levels and field gradients, in VASP (175 atoms): 743 s on 16 vCPUs (AMD EPYC).", "HSE06 ground state, with core levels and field gradients, in VASP (175 atoms): 3,599 s on 16 vCPUs (AMD EPYC)."]}